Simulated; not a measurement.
{"material": "amorphous B₆₈H₂₇N₅ at 1.439 g/cm³", "nominal_atomic_percent": {"B": 68.0, "H": 27.0, "N": 5.0}, "how_its_cells_were_made": "Learned potentials (NEPs) cooled 6 melts of about 122 atoms (starting temperature 1900 to 2200 K) at 4.1 to 18 K/ps, at the stated density. Of several coolings of each, the amorphous one of lowest energy was annealed by the learned potential PET-MAD. The amorphous ones were 6 from NEP89. VASP, in r²SCAN+rVV10 without spin, then relaxed each glass's atoms at 0 K. Springs hindered gas molecules from forming while it was hot. The density is an input. So fast a quench leaves far more dangling bonds than a real film has, and the composition may really crystallise or unmix.", "remarks": ["Some of these results are doubtful; see the notes after them."], "cells": 4, "density": {"method": "It's an input.", "g_per_cm3": 1.44}, "pressure": {"method": "The static pressure at that density, in r²SCAN+rVV10 by our DFT code.", "known_error": "It was within 1.5 GPa of VASP's in 19 films. It depends on the quench, and isn't a prediction of a deposited film's stress.", "gpa": -1.3}, "thermal_conductivity": {"method": "Calculated by the harmonic theory of Allen and Feldman, in r²SCAN+rVV10 without spin, by our plane-wave PAW DFT code. That relaxed each cell's atoms again at its volume, to 0.003 eV/Å, and found its force constants by perturbation theory, at 500 eV and the k-point (¼, ¼, ¼). They were interpolated to 4×4×4 wavevectors, with the long-ranged forces of the Born charges. Those forces are left out in cells 1, 2 and 4, and the levels there are smeared by 0.05 eV. A mode's diffusivity sums its couplings to the others by the heat flux, and we gave that sum's delta function a Gaussian's standard deviation of 2 meV, which is four spacings of the lower half of the modes. The modes have Bose–Einstein statistics, and the structure is frozen at every temperature. Anharmonicity, the long free paths of sound waves, any electrons' heat and a film's interfaces are left out.", "known_error": "It failed its check, and can read far too low. For 17 films of silicon nitride, silicon and carbon at room temperature, it gave a median 0.7 of the measured value, and 0.4 to 1.0 for eight in ten. It told them apart no better than one constant does. Hydrogenated silicon came out at a third of the measured value, and a bulk diamond-like carbon at under a tenth. Three carbon films read 0.8 to 1.5 at room temperature, and 0.4 to 0.9 at 100 K.", "numerical_tests": "In tests on ten networks' cells, more k-points moved the value at 300 K by 1% or less, and the Born charges' forces by up to 3%. Twice the atoms raised silicon's by 11%. VASP's force constants, with our own sum, agreed within about 1% in one cell.", "cautions": ["Some of these results are doubtful; see the notes after them."], "at_300_k_w_per_m_k": 0.562, "its_standard_error_over_the_cells": 0.02, "by_cell_at_300_k_w_per_m_k": {"1": 0.594, "2": 0.528, "3": 0.532, "4": 0.594}, "thermal_diffusivity_at_300_k_mm2_per_s": 0.31, "by_temperature_w_per_m_k": {"100 K": 0.222, "150 K": 0.328, "200 K": 0.421, "250 K": 0.499, "300 K": 0.562, "400 K": 0.651, "500 K": 0.706, "600 K": 0.741}, "notes_on_the_results": {"cautions": ["In every cell, halving or doubling the Gaussian changes the value at 100 K by 18 to 22%.", "Cell 4: Its response to a field was very uneven, or off by over 10% by the program's estimate, so it was run again without the field."]}}, "minimum_thermal_conductivity": {"method": "Cahill and Pohl's formula, for comparison, with the speeds of sound from Voigt's averages of VASP's r²SCAN+rVV10 elastic constants. For those a learned potential proposed how the ions follow a strain.", "known_error": "For 17 films, the value at 300 K was a median 0.75 of the measured one, and 0.55 to 1.5 for eight in ten. It told them apart no better than one constant does.", "longitudinal_and_transverse_speeds_km_per_s": [7.89, 4.92], "at_300_k_w_per_m_k": 1.6, "at_high_temperature_w_per_m_k": 2.2}, "thermodynamics": {"method": "Our harmonic sums over the same r²SCAN+rVV10 modes of our DFT code, at constant volume.", "known_error": "They weren't checked against measurements. They leave out anharmonicity, expansion, the glass transition and the configurational entropy.", "heat_capacity_j_per_g_k": {"100 K": 0.213, "150 K": 0.443, "200 K": 0.72, "250 K": 1.0, "300 K": 1.26, "400 K": 1.67, "500 K": 1.96, "600 K": 2.16}, "vibrational_entropy_at_300_k_j_per_k_and_mole_of_atoms": 6.63, "zero_point_energy_mev_per_atom": 162.0}, "vibrations": {"method": "Our sums over the same harmonic r²SCAN+rVV10 modes and Allen–Feldman diffusivities of our DFT code, with the cells pooled. A participation ratio is 1 where all atoms share a mode's energy equally.", "known_error": "They weren't checked against measurements. In four cells of various glasses, VASP's wavenumbers agreed within about 5 cm⁻¹ (root mean square). So small a cell describes the lowest band poorly, and overstates a localised mode's participation ratio.", "columns": ["per cent of the modes", "their mean diffusivity in mm²/s", "per cent of the conductivity at 300 K", "their mean participation ratio at Γ", "per cent of the infrared intensity at Γ, by the Born charges of cell 3"], "by_wavenumber_per_cm": {"0 to 200": [4.6, 1.002, 34.2, 0.34, 0.6], "200 to 400": [10.8, 0.415, 29.3, 0.36, 4.3], "400 to 600": [18.3, 0.223, 19.8, 0.35, 5.7], "600 to 800": [22.2, 0.149, 10.9, 0.37, 7.3], "800 to 1000": [25.0, 0.109, 5.4, 0.27, 13.5], "1000 to 1200": [7.4, 0.04, 0.4, 0.11, 14.9], "1200 to 1400": [1.4, 0.009, 0.0, 0.03, 11.1], "1400 to 1600": [0.8, 0.007, 0.0, 0.02, 12.7], "1600 to 1800": [0.5, 0.003, 0.0, 0.01, 4.6], "1800 to 2000": [0.4, 0.02, 0.0, 0.02, 12.9], "2000 to 2200": [0.2, 0.0, 0.0, 0.01, 0.0], "2200 to 2400": [0.1, 0.0, 0.0, 0.01, 0.2], "2400 to 2600": [1.3, 0.001, 0.0, 0.01, 4.9], "2600 to 2800": [6.4, 0.004, 0.0, 0.02, 5.6], "3200 to 3400": [0.2, 0.0, 0.0, 0.01, 0.0], "3400 to 3600": [0.3, 0.0, 0.0, 0.01, 1.5], "3600 to 3800": [0.1, 0.0, 0.0, 0.02, 0.0]}}, "notes_on_the_results": {"remarks": ["At this density 2 of the 6 melts ended with a large hole, or with no network that runs through the cell in all three directions, and are left out."]}, "run_times": ["r²SCAN+rVV10 relaxation, perturbation theory and Allen–Feldman sums in our DFT code, 3 runs (122 atoms): 444 to 468 s each on 16 vCPUs (AMD EPYC).", "r²SCAN+rVV10 relaxation, perturbation theory with a field and Allen–Feldman sums in our DFT code, 2 runs (122 atoms): 530 to 568 s each on 16 vCPUs (AMD EPYC)."]}